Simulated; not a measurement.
{"formula": "Na3Sr3AlAs4", "space_group": "P6_3mc", "property": "spin–orbit splittings at the band edges", "method": {"name": "r²SCAN with spin–orbit coupling", "program": "dft", "known_error": "In our tests on 11 semiconductors with no atom heavier than tellurium, r²SCAN's split-off energies were typically 5% under the measured ones (in Carrier and Wei, arXiv:cond-mat/0403409), while its gaps are usually too narrow, and its spin splittings have had only one test against measurement (Sakano et al., arXiv:1205.3005)."}, "notes": ["The bands, and so the gap, were made self-consistent with spin–orbit coupling, with no atom moved.", "The remaining notes are on the crystal's structure and ground state.", "The gap in r²SCAN+rVV10 is typically 20 to 30% too narrow, by our tests."], "structure": {"cell": {"a": 9.569, "c": 7.526}, "sites": [["Na", "6c", 0.1344, 0.8656, 0], ["Sr", "6c", 0.4764, 0.5236, 0.3325], ["Al", "2b", "1/3", "2/3", 0.7085], ["As", "2b", "1/3", "2/3", 0.047], ["As", "6c", 0.1895, 0.8105, 0.6128]], "relaxed_in": "r²SCAN+rVV10", "starting_structure": "a guess, made by putting other elements into another crystal's structure, and relaxing or resizing it with learned potentials"}, "values": {"r²SCAN_gap_without_the_coupling_eV": 1.21, "r²SCAN_gap_with_the_coupling_eV": 1.18, "valence_top_at": "Γ", "conduction_bottom_at": "Γ", "valence_split_off_energy_eV": 0.25, "valence_spin_splitting_meV": 0, "valence_spin_splitting_coefficient_α_eV_Å": 0.1, "conduction_spin_splitting_meV": 0, "conduction_spin_splitting_coefficient_α_eV_Å": "under 0.05"}, "ground_state": {"method": "r²SCAN+rVV10", "program": "dft", "energy_above_hull_meV_per_atom": 0, "magnetic_order": "none"}, "notes_on_the_results": {"notes": ["Without the coupling, the valence edge at Γ has three levels within 240 meV. With it, the second pair of levels there lies 200 meV lower than the first, and the third 401 meV lower. That fits one threefold level which the crystal field has split, with a split-off energy of 247 meV, though the levels' orbitals weren't examined.", "Without the coupling, the conduction edge isn't a threefold level that lies clear of the other bands, so it gets no split-off energy.", "Spins at the valence edge: the band's two branches lie within 1 meV of each other. Near Γ they part by 2αk, with a linear coefficient α of 0.10 eV Å across [0 0 1] and next to nothing along it. The spins circle round the point at right angles to k, in Rashba's pattern. Their component along any one axis makes up at most 50% of their squared length, with each direction of k weighted by its splitting squared. Rashba's pattern makes up 100% of the spins' squared length, with the same weights.", "Spins at the conduction edge: the band's two branches lie within 1 meV of each other. Near Γ they have no splitting that is linear in k, or one with a coefficient under 0.05 eV Å. The fit gives about 0.005, which is too small to be resolved here."]}, "run_times": {"this_property": ["r²SCAN single point, 2 runs (22 atoms): 33 s (3×3×3 k-mesh) and 57 s (80 k-points) on 4 vCPUs (Intel Xeon).", "r²SCAN single point with band energies (22 atoms, 3×3×3 k-mesh, bands at 40 k-points): 28 s on 16 vCPUs (Intel Xeon).", "r²SCAN single point with band energies (22 atoms, 3×3×3 k-mesh, bands at 3 k-points): 44 s on 4 vCPUs (Intel Xeon).", "r²SCAN+SOC single point with band energies (22 atoms, 3×3×3 k-mesh, with a search for the band edges over many further k-points): 2.4 min on 16 vCPUs (Intel Xeon).", "Together these used 55 vCPU-minutes."]}}